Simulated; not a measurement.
{"formula": "InAl2Cl8", "space_group": "C2/m", "property": "band gap", "method": {"name": "HSE06, without phonons or spin–orbit coupling", "program": "dft", "known_error": "We have no test on such magnets, and in our tests on 44 magnetic insulators of 3d metals HSE06 missed the measured gap by 0.7 eV on average."}, "notes": ["Whether the gap is direct is judged in the zone of the magnetic cell, which is twice as large as the crystal's primitive cell and folds its bands.", "HSE06 with spin–orbit coupling isn't set up here for magnets.", "Spin–orbit coupling, which is left out, may change this gap.", "The remaining notes are on the crystal's structure and ground state.", "r²SCAN+rVV10 can choose the wrong magnetic order, or give one to a crystal that really has none."], "structure": {"cell": {"a": 12.873, "b": 7.592, "c": 6.265, "beta": 98.2}, "sites": [["In", "2a", 0, 0, 0], ["Al", "4i", 0.1904, 0, 0.6452], ["Cl", "4i", 0.1803, 0, 0.2962], ["Cl", "4i", 0.3504, 0, 0.7723], ["Cl", "8j", 0.1034, 0.2227, 0.7467]], "relaxed_in": "r²SCAN+rVV10", "starting_structure": "a calculated one from the Alexandria database"}, "values": {"band_gap_eV": 1.16, "gap_type": "indirect", "least_direct_gap_eV": 1.21, "band_gap_with_spin_orbit_eV": null, "sizes_of_the_largest_moments_within_atomic_spheres_μB": {"In": 0.35}}, "ground_state": {"method": "r²SCAN+rVV10", "program": "dft", "energy_above_hull_meV_per_atom": 102, "band_gap_eV": 0.6, "magnetic_order": "antiferromagnetic"}, "run_times": {"this_property": ["HSE06 single point with band energies (22 atoms, 18 k-points, bands at 6 k-points, spin-polarised): 23 s on 32 vCPUs (AMD EPYC)."]}}